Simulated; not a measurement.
{"material": "amorphous SiO₂/largely crystalline HfO₂ with an oxide layer of 75% B and 25% Ga", "family": "dipole layers between amorphous silica and largely crystalline hafnia", "design": {"dopant": "B", "codopant": "Ga", "share": 25}, "added_cations_1e14_per_cm2": {"B": 5.44, "Ga": 1.81}, "method": "Learned potentials made this structure. NEP89 quenched the two films, and PET-MAD relaxed them, and then, with every mass set to 25 u, melted the middle of the stack at 5000 K, held it at 3200 K for 4.5 ps, cooled it to 1400 K in 9 ps and then to 100 K, and relaxed it. r²SCAN at 500 eV (PAW, Γ point, dipole correction) then relaxed it for up to 12 steps, towards 0.12 eV/Å. Atoms tagged 0 stayed where the potentials put them, and those tagged 2 moved as one body. The undoped stacks' and crystalline oxides' values were calculated beforehand in the DFT code, with the same PAW files. A threshold shift is the vacuum step of a blank, which is the same stack with a layer of HfO₂, less this stack's.", "check_against_measurements": "This method missed its check: for six elements, differences between mean shifts were 0.32 V off, where 0.25 was allowed and predicting no change gives 0.44. That supports a large change's direction, and not its size. The other quantities are unchecked. No measured shift was compared for B. No measured shift was compared for Ga.", "limits": "There is no silicon channel, gate metal or fixed charge, and the layer was put at the interface by hand. The potentials have no explicit long-range electrostatics. PET-MAD's energies favour large dipoles more than r²SCAN's do, so it probably exaggerates differences between layers. The slab's free faces can set its gap. The melt's height is fixed by an assumed volume for each oxide, which the added thickness mostly repeats.", "note": "This is one small glass. Its step scatters from glass to glass by 0.6 to 1.2 V, depending on the layer, so only the mean of many is a prediction. A state's shares are as the DFT code divides it among the atoms, and another division would give other shares.", "zero_of_the_shifts": "The blank only adds HfO₂ to HfO₂, which should shift nothing, yet its vacuum step lies 0.26 ± 0.05 V from that of the stack with no layer, for an unknown cause. So the zero of these shifts is unsure by about that much, and those from the blank were mostly more negative than the measured ones.", "threshold_shift_of_all_cells_V": {"mean": 0.026, "standard_error": 0.08, "cells": 128, "mean_from_the_stack_with_no_layer": 0.29}, "r2SCAN": {"vacuum_step_hafnia_less_silica_eV": -2.367, "slab_gap_eV": 3.923, "highest_filled_state_shares": {"Si": 0.03, "O": 0.97, "Hf": 0.0, "B": 0.0, "Ga": 0.0}, "lowest_empty_state_shares": {"Si": 0.0, "O": 0.39, "Hf": 0.6, "B": 0.0, "Ga": 0.0}, "threshold_shift_V": 0.839, "largest_force_left_eV_per_angstrom": 0.102, "dopants": {"B": {"effective_coordination_number": 3.11, "oxygen_bond_angstrom": 1.384, "share_of_its_oxygens_on_Si": 0.24, "share_of_its_oxygens_on_Hf": 0.65}, "Ga": {"effective_coordination_number": 3.92, "oxygen_bond_angstrom": 1.847, "share_of_its_oxygens_on_Si": 0.38, "share_of_its_oxygens_on_Hf": 0.5}}, "Si_O_Si_bridges": 43, "oxygens_on_one_Si": 10, "O_O_bonds": 0}, "structure_from_the_learned_potentials": {"cell_angstrom": [10.5, 10.5, 28.0], "elements": "Si O O O O O O O O O Si O Si O O Si Si Si O O O O Si O O O O O Si O O Si O O O Si Si O O O O O O O O Si O Si O O Si Si Si O Si Si Si Si O O Si O O Si O O O Si O O Si O O O Hf Hf Hf O O Hf Hf O O O O Hf O O O Hf O O Hf O O O Hf O O Hf Hf Hf O Hf O O O O Hf O Hf O O O Hf Hf O O O O Hf O Hf O Hf O O O O Hf O O O O O O O Hf O O O O Hf Hf B O B O Ga B B O Ga O O O O O O B O B O O", "tags": "10111111100010110000100100100100111111000100100010111111100011001100011121121111111122221112121212122121122122222111212221212212122211211121122211111111111111111111", "positions_angstrom": [[7.902, 4.285, 12.733], [1.604, 3.578, 8.444], [8.986, 1.467, 9.743], [1.563, 2.764, 10.838], [7.316, 5.703, 12.198], [7.962, 9.608, 9.536], [7.421, 0.546, 11.605], [4.576, 6.004, 10.596], [5.376, 9.798, 10.461], [5.848, 6.997, 8.807], [1.526, 3.075, 6.911], [8.261, 9.441, 5.18], [8.508, 1.719, 11.313], [1.726, 1.472, 6.846], [9.541, 7.078, 11.69], [1.766, 0.36, 15.622], [8.939, 3.014, 5.826], [4.393, 4.19, 6.853], [9.164, 0.213, 7.303], [5.529, 4.785, 5.794], [3.793, 1.412, 9.945], [5.599, 0.946, 6.008], [9.341, 0.075, 5.685], [10.238, 3.149, 14.892], [7.541, 5.536, 7.364], [2.897, 3.779, 6.247], [3.946, 3.522, 11.588], [0.413, 10.182, 5.423], [8.28, 0.438, 8.623], [1.136, 7.392, 17.445], [4.138, 5.215, 8.086], [7.196, 8.347, 5.812], [10.391, 5.042, 9.982], [7.191, 8.353, 11.727], [0.759, 0.924, 14.483], [9.932, 1.734, 14.122], [1.931, 8.501, 8.961], [7.078, 3.581, 13.941], [1.435, 9.415, 7.663], [3.192, 10.084, 5.775], [8.231, 4.339, 5.122], [9.614, 1.634, 12.546], [5.116, 2.912, 7.549], [6.744, 0.899, 8.338], [8.562, 6.773, 9.382], [7.1, 5.345, 5.804], [7.702, 2.66, 6.85], [7.386, 6.855, 8.308], [2.718, 9.556, 9.932], [7.171, 6.848, 5.124], [1.255, 4.119, 9.946], [4.365, 6.453, 9.062], [3.072, 2.162, 11.228], [7.95, 3.235, 11.473], [4.114, 10.355, 9.588], [8.057, 7.155, 12.427], [6.96, 9.677, 10.835], [1.708, 10.411, 6.407], [7.702, 8.119, 7.341], [9.097, 1.572, 5.034], [3.585, 5.103, 11.481], [3.5, 5.873, 12.899], [4.488, 10.1, 8.004], [6.295, 1.896, 7.146], [0.641, 7.681, 9.582], [3.021, 1.12, 12.43], [5.653, 8.899, 5.83], [4.717, 10.113, 6.395], [10.487, 3.394, 6.337], [2.235, 5.231, 10.6], [9.976, 6.646, 10.168], [3.132, 7.433, 8.656], [4.662, 5.89, 22.966], [1.152, 2.332, 19.332], [7.756, 4.162, 18.768], [6.101, 9.393, 21.439], [10.453, 2.487, 17.706], [5.689, 0.934, 13.803], [6.606, 7.601, 17.245], [7.868, 0.571, 18.829], [2.536, 7.601, 18.827], [4.867, 2.745, 15.938], [7.14, 0.672, 16.805], [6.39, 5.99, 19.349], [2.22, 5.892, 22.915], [0.85, 2.392, 21.434], [9.913, 9.391, 22.966], [4.986, 0.642, 21.148], [3.733, 5.906, 19.148], [6.481, 2.065, 15.033], [9.181, 3.985, 17.329], [10.235, 7.642, 21.151], [5.149, 9.313, 17.493], [4.987, 7.64, 21.152], [3.823, 4.529, 17.091], [10.236, 4.142, 21.15], [10.336, 9.023, 17.368], [2.22, 2.392, 22.907], [6.18, 2.206, 19.152], [8.766, 4.14, 22.543], [6.104, 2.391, 21.444], [10.384, 5.727, 17.41], [9.913, 5.891, 22.965], [7.883, 7.532, 18.868], [3.61, 9.385, 18.95], [4.986, 4.14, 21.151], [2.262, 0.639, 20.952], [10.304, 5.474, 15.405], [0.852, 5.892, 21.44], [2.22, 9.395, 22.912], [3.514, 4.139, 22.54], [7.471, 2.394, 22.922], [7.514, 4.137, 20.959], [4.179, 8.829, 13.506], [2.562, 4.248, 18.857], [5.206, 5.963, 17.683], [7.514, 0.647, 20.959], [3.762, 2.5, 19.138], [7.513, 7.641, 20.958], [4.661, 9.39, 22.963], [3.514, 0.64, 22.537], [1.652, 1.226, 17.071], [6.1, 5.89, 21.441], [4.004, 4.561, 14.731], [3.515, 7.64, 22.541], [7.471, 9.395, 22.912], [6.36, 9.443, 19.151], [2.264, 4.143, 20.953], [1.111, 9.526, 19.107], [8.766, 7.641, 22.542], [9.914, 2.39, 22.963], [10.235, 0.641, 21.148], [9.379, 4.66, 13.328], [1.158, 9.443, 16.002], [4.662, 2.389, 22.966], [8.567, 1.216, 14.972], [8.901, 9.329, 18.957], [2.566, 0.627, 18.857], [7.471, 5.892, 22.914], [8.831, 2.317, 19.104], [1.176, 5.794, 19.329], [2.264, 7.641, 20.957], [0.851, 9.392, 21.438], [8.767, 0.641, 22.542], [9.975, 4.495, 14.558], [9.126, 7.388, 17.163], [8.46, 0.355, 16.168], [8.678, 9.48, 15.938], [7.48, 8.142, 15.529], [4.916, 1.9, 18.665], [4.826, 8.207, 14.475], [4.02, 7.652, 17.324], [4.054, 0.175, 13.578], [8.075, 7.408, 14.022], [8.941, 5.802, 19.059], [4.598, 0.813, 17.899], [1.223, 4.08, 17.391], [6.543, 4.529, 17.273], [4.753, 6.815, 14.74], [4.227, 3.914, 15.911], [9.494, 0.687, 17.213], [4.073, 5.775, 14.12], [3.302, 0.308, 15.263], [5.693, 8.904, 15.377]]}, "structure_after_r2SCAN": {"cell_angstrom": [10.5, 10.5, 28.0], "elements": "Si O O O O O O O O O Si O Si O O Si Si Si O O O O Si O O O O O Si O O Si O O O Si Si O O O O O O O O Si O Si O O Si Si Si O Si Si Si Si O O Si O O Si O O O Si O O Si O O O Hf Hf Hf O O Hf Hf O O O O Hf O O O Hf O O Hf O O O Hf O O Hf Hf Hf O Hf O O O O Hf O Hf O O O Hf Hf O O O O Hf O Hf O Hf O O O O Hf O O O O O O O Hf O O O O Hf Hf B O B O Ga B B O Ga O O O O O O B O B O O", "tags": "10111111100010110000100100100100111111000100100010111111100011001100011121121111111122221112121212122121122122222111212221212212122211211121122211111111111111111111", "positions_angstrom": [[7.828, 4.261, 12.543], [1.604, 3.578, 8.444], [9.02, 1.477, 9.668], [1.514, 2.765, 10.824], [7.281, 5.688, 12.011], [7.964, 9.605, 9.526], [7.424, 0.564, 11.552], [4.559, 5.984, 10.578], [5.356, 9.826, 10.468], [5.848, 6.997, 8.807], [1.526, 3.075, 6.911], [8.261, 9.441, 5.18], [8.478, 1.739, 11.188], [1.726, 1.472, 6.846], [9.544, 7.067, 11.655], [1.694, 0.267, 15.366], [8.939, 3.014, 5.826], [4.393, 4.19, 6.853], [9.164, 0.213, 7.303], [5.529, 4.785, 5.794], [3.749, 1.416, 9.888], [5.599, 0.946, 6.008], [9.341, 0.075, 5.685], [10.161, 3.091, 14.776], [7.541, 5.536, 7.364], [2.897, 3.779, 6.247], [3.9, 3.506, 11.534], [0.413, 10.182, 5.423], [8.28, 0.438, 8.623], [0.996, 7.348, 17.158], [4.138, 5.215, 8.086], [7.196, 8.347, 5.812], [10.352, 5.028, 9.958], [7.179, 8.366, 11.701], [0.762, 0.925, 14.222], [9.902, 1.705, 13.928], [1.935, 8.497, 8.948], [6.995, 3.549, 13.738], [1.435, 9.415, 7.663], [3.192, 10.084, 5.775], [8.231, 4.339, 5.122], [9.624, 1.699, 12.36], [5.116, 2.912, 7.549], [6.744, 0.899, 8.338], [8.562, 6.784, 9.375], [7.1, 5.345, 5.804], [7.702, 2.66, 6.85], [7.386, 6.855, 8.308], [2.715, 9.543, 9.935], [7.171, 6.848, 5.124], [1.214, 4.111, 9.923], [4.365, 6.458, 9.046], [3.024, 2.152, 11.169], [7.866, 3.23, 11.282], [4.097, 10.357, 9.57], [8.033, 7.119, 12.311], [6.946, 9.689, 10.805], [1.708, 10.411, 6.407], [7.702, 8.119, 7.341], [9.097, 1.572, 5.034], [3.537, 5.082, 11.413], [3.385, 5.838, 12.834], [4.488, 10.1, 8.004], [6.295, 1.896, 7.146], [0.65, 7.665, 9.56], [2.971, 1.095, 12.361], [5.653, 8.899, 5.83], [4.717, 10.113, 6.395], [10.487, 3.394, 6.337], [2.196, 5.234, 10.541], [9.982, 6.64, 10.135], [3.141, 7.443, 8.634], [4.511, 5.83, 22.658], [1.006, 2.271, 19.024], [7.607, 4.114, 18.461], [5.95, 9.333, 21.131], [10.322, 2.454, 17.379], [5.623, 0.834, 13.612], [6.459, 7.544, 16.984], [7.745, 0.526, 18.537], [2.401, 7.549, 18.524], [4.781, 2.581, 15.774], [7.042, 0.645, 16.519], [6.234, 5.929, 19.043], [2.069, 5.832, 22.607], [0.7, 2.332, 21.126], [9.762, 9.332, 22.658], [4.835, 0.583, 20.84], [3.591, 5.855, 18.835], [6.404, 2.008, 14.797], [9.041, 3.957, 17.048], [10.084, 7.582, 20.843], [4.994, 9.279, 17.185], [4.836, 7.581, 20.844], [3.702, 4.424, 16.822], [10.085, 4.083, 20.842], [10.2, 8.97, 17.084], [2.069, 2.332, 22.599], [6.047, 2.161, 18.852], [8.616, 4.081, 22.235], [5.953, 2.332, 21.136], [10.254, 5.686, 17.148], [9.762, 5.832, 22.658], [7.738, 7.478, 18.586], [3.461, 9.327, 18.658], [4.835, 4.081, 20.844], [2.111, 0.58, 20.644], [10.258, 5.442, 15.16], [0.701, 5.833, 21.132], [2.07, 9.336, 22.604], [3.363, 4.08, 22.232], [7.32, 2.335, 22.614], [7.363, 4.077, 20.651], [4.125, 8.697, 13.266], [2.434, 4.184, 18.557], [5.06, 5.915, 17.359], [7.363, 0.587, 20.651], [3.632, 2.453, 18.857], [7.362, 7.582, 20.65], [4.51, 9.331, 22.655], [3.363, 0.58, 22.23], [1.554, 1.159, 16.786], [5.95, 5.831, 21.134], [4.162, 4.457, 14.517], [3.364, 7.58, 22.233], [7.32, 9.335, 22.604], [6.215, 9.389, 18.849], [2.113, 4.084, 20.645], [0.969, 9.473, 18.819], [8.615, 7.581, 22.234], [9.764, 2.33, 22.655], [10.084, 0.581, 20.84], [9.326, 4.546, 13.134], [0.972, 9.391, 15.687], [4.511, 2.329, 22.658], [8.514, 1.157, 14.706], [8.759, 9.272, 18.676], [2.436, 0.575, 18.57], [7.32, 5.833, 22.606], [8.696, 2.272, 18.798], [1.035, 5.737, 19.029], [2.113, 7.582, 20.649], [0.7, 9.332, 21.13], [8.616, 0.581, 22.234], [9.911, 4.432, 14.368], [8.973, 7.333, 16.876], [8.365, 0.306, 15.892], [8.552, 9.433, 15.672], [7.394, 8.045, 15.343], [4.782, 1.855, 18.372], [4.781, 8.12, 14.255], [3.872, 7.611, 17.029], [4.005, 0.041, 13.39], [8.026, 7.243, 13.915], [8.793, 5.756, 18.789], [4.466, 0.747, 17.647], [1.096, 4.03, 17.107], [6.408, 4.486, 16.955], [4.754, 6.739, 14.593], [4.206, 3.781, 15.696], [9.388, 0.629, 16.942], [4.083, 5.697, 13.971], [3.251, 0.082, 15.104], [5.624, 8.868, 15.124]]}, "run_times": ["melt and quench of 2 cells with the learned potential PET-MAD, 64 runs (164 atoms): 2,203 to 5,410 s each on 4 vCPUs (AMD EPYC, Intel Xeon).", "r²SCAN relaxation, 128 runs (164 atoms): 99 to 746 s each on 16 vCPUs (AMD EPYC, Intel Xeon).", "HSE06 single point, 4 runs (164 atoms): 382 to 985 s each on 16 vCPUs (AMD EPYC, Intel Xeon)."]}